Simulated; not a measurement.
{"formula": "MgFe2O4", "space_group": "C2/m", "property": "magnetic ground state among collinear orders", "method": {"name": "r²SCAN+U (U = 2.5 eV on Fe)", "program": "dft", "known_error": "On oxides and halides with a U in our tests, it told rightly whether a magnet has a net moment or is an antiferromagnet in 158 of 184, missed measured ordered moments by 0.3 μB on average, and gave an order to 10 of 11 that really have none. Its competing phases and elements may have used any of our builds. Put on one zero, their energies agreed within 0.13 meV per atom in nine of ten, but about one magnetic run in fifty ended in another state."}, "notes": ["The moments are spins alone, and a site's is that within a sphere whose radius is about 0.4 of its atom's shortest bond.", "A label such as O1 counts that element's sites, in the structure's order.", "In our tests on oxides, the gap in r²SCAN with a U missed measured ones by 0.5 eV on average, and was about as often too wide as too narrow."], "caution": "Some of these results are doubtful; see the notes after them.", "values": {"magnetic_order": "antiferromagnetic", "kind_of_order_is_decided_in_this_method": true, "net_moment_μB_per_formula_unit": 0.0, "site_moments_μB": {"Fe": [3.87, -3.87], "O1": [0.07, -0.07], "O2": [0.14, -0.14]}, "list_of_orders": [{"order": "the ground state's order (spins opposed in all of the Fe–Fe pairs at 2.98 Å, half at 3.00 Å, all at 4.12 Å, none at 5.09 Å and none at 5.56 Å)", "energy_meV_per_magnetic_atom": -29}, {"order": "spins opposed in all of the Fe–Fe pairs at 2.98 Å, half at 3.00 Å, all at 4.12 Å, none at 5.09 Å and all at 5.56 Å", "energy_meV_per_magnetic_atom": -29}, {"order": "spins opposed in all of the Fe–Fe pairs at 2.98 Å, half at 3.00 Å, none at 4.12 Å, half at 5.09 Å and none at 5.56 Å", "energy_meV_per_magnetic_atom": -28}, {"order": "spins opposed in all of the Fe–Fe pairs at 2.98 Å, half at 3.00 Å, none at 4.12 Å, half at 5.09 Å and all at 5.56 Å", "energy_meV_per_magnetic_atom": -28}, {"order": "parallel spins", "energy_meV_per_magnetic_atom": 0}]}, "measured": ["Measured on MgFe2O4 (spinel, Fd-3m): saturation moment per atom 0.157 μB.", "Measured on MgFe2O4 (spinel, Fd-3m): saturation moment per atom 0.157 μB (0 K)."], "structure": {"cell": {"a": 10.798, "b": 2.986, "c": 5.079, "beta": 116.66}, "sites": [["Mg", "2a", 0, 0, 0], ["Fe", "4i", 0.2904, 0, 0.2933], ["O", "4i", 0.1333, 0, 0.4452], ["O", "4i", 0.3611, 0, 0.0053]], "relaxed_in": "r²SCAN+U (U = 2.5 eV on Fe)", "starting_structure": "a calculated one from the Alexandria database"}, "ground_state": {"method": "r²SCAN+U", "program": "dft", "energy_above_hull_meV_per_atom": 101}, "notes_on_the_results": {"notes": ["By their coarse meshes of k-points, the list's energies can be several meV off.", "The crystal lies 101 meV per atom above another structure of this formula, one from the Materials Project in space group P4_122.", "Spins are opposed in all of the Fe–Fe pairs at 2.99 Å and in half at 3.01 Å. The spins form (110) layers 1.2 to 1.7 Å apart, two up and two down.", "This is the lowest state found from 16 collinear starts. The list's distances and energies, per Fe, are from rougher runs with fewer k-points, on the structure relaxed from parallel spins. With the two compared states relaxed and with the full k-points, this state lies 38 meV per Fe below parallel spins. The list leaves out further states, from −20 up.", "In its magnetic order, a distortion strains the crystal by up to 0.2% and shifts atoms by up to 0.01 Å, which is averaged out in the structure that is given."]}}